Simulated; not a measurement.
{"formula": "MnTi6S12", "space_group": "C2/m", "property": "band gap", "method": {"name": "HSE06, without phonons or spin–orbit coupling", "program": "dft", "known_error": "In our tests HSE06 left no gap in two magnets that are measured to have one of about 1 eV or more."}, "notes": ["The calculation keeps the crystal's symmetry, so it could miss a gap that needs orbitals or charges to order, or atoms to pair.", "The remaining notes are on the crystal's structure and ground state.", "Without a U, r²SCAN can turn an insulating sulfide or selenide with moments into a metal, as r²SCAN did GaV₄S₈ in our tests, though most such metals had no gap in HSE06 either.", "r²SCAN can give a metal moments that are too large, or that the real one lacks, and can choose the wrong order."], "caution": "Some of these results are doubtful; see the notes after them.", "values": {"band_gap_eV": 0.0}, "structure": {"cell": {"a": 13.29, "b": 10.269, "c": 5.935, "beta": 116.19}, "sites": [["Mn", "2a", 0, 0, 0], ["Ti", "4i", 0.2603, 0, 0.2589], ["Ti", "8j", 0.2483, 0.3334, 0.2547], ["S", "4i", 0.1313, 0, 0.4617], ["S", "4i", 0.3695, 0, 0.0293], ["S", "8j", 0.129, 0.3313, 0.4637], ["S", "8j", 0.1321, 0.1657, 0.9662]], "relaxed_in": "r²SCAN", "starting_structure": "a guess, made by putting other elements into another crystal's structure, and relaxing or resizing it with learned potentials"}, "ground_state": {"method": "r²SCAN", "program": "dft", "energy_above_hull_meV_per_atom": 0, "band_gap_eV": 0.0, "magnetic_order": "ferromagnetic", "kind_of_order_is_decided_in_this_method": false}, "notes_on_the_results": {"notes": ["It isn't counted as a half-metal in HSE06: the majority spin has a gap of 0.90 eV, but the Fermi level lies at or beyond its upper edge.", "HSE06's state is the lower of two that were found with the d or f orbitals filled differently, by 1 meV per atom.", "The remaining notes are on the crystal's structure and ground state.", "The magnetic order is undecided, since the lowest states are too close to rank with confidence."]}, "run_times": {"this_property": ["HSE06 single point with band energies (19 atoms, 45 k-points, bands at 12 k-points, spin-polarised): 1.9 min on 16 vCPUs (AMD EPYC).", "HSE06 single point with band energies (19 atoms, 45 k-points, bands at 12 k-points, spin-polarised): 2.0 min on 32 vCPUs (AMD EPYC).", "PBEsol+U single point, 5 runs (19 atoms, 12 k-points, spin-polarised): 19 s to 1.9 min each on 4 vCPUs (AMD EPYC), summing to 3.6 min.", "PBEsol+U single point (19 atoms, 12 k-points, spin-polarised): 56 s on 16 vCPUs (AMD EPYC).", "PBEsol+U search for the lowest filling of the orbitals (19 atoms, 12 k-points, spin-polarised, light settings): 5.9 min on 4 vCPUs (AMD EPYC).", "PBEsol+U single point (19 atoms, 12 k-points, spin-polarised): 10 s on 4 vCPUs (AMD EPYC).", "Together these used 2.5 vCPU-hours."]}}